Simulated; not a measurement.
{"formula": "CsCaF3", "space_group": "Pm-3m", "property": "dielectric response", "method": {"name": "r²SCAN perturbation theory, at 0 K", "program": "dft", "known_error": "In our tests against measurements, in r²SCAN, electronic permittivities of main-group and closed-shell compounds were typically 4% too high (65 crystals), and static ones under 20 were 4% off (85, mostly measured at room temperature)."}, "notes": ["The indices and the reflectance, at normal incidence, hold well below the gap and above the vibrations, and the polarisability is by Clausius and Mossotti's relation.", "Tensors have x along a and y in the plane of a and b, and a Born tensor is that of the atom at its site's listed position, with a row for each direction of the field.", "The listed frequencies are harmonic, at Γ and transverse, with each degenerate set given once. Stability away from Γ wasn't calculated.", "The remaining notes are on the crystal's structure and ground state.", "The gap of a halide in r²SCAN is typically 25 to 35% too narrow, by our tests."], "values": {"static_permittivity": 8.11, "electronic_permittivity": 2.27, "ionic_permittivity": 5.84, "refractive_index": 1.51, "principal_refractive_indices": [1.507, 1.507, 1.507], "birefringence": 0.0, "reflectance_below_the_gap": 0.041, "electronic_polarisability_Å3_per_formula_unit": 6.55, "static_permittivity_tensor": [[8.11, 0, 0], [0, 8.11, 0], [0, 0, 8.11]], "electronic_permittivity_tensor": [[2.27, 0, 0], [0, 2.27, 0], [0, 0, 2.27]], "born_charges_e": [{"site": "Cs", "mean": 1.32}, {"site": "Ca", "mean": 2.4}, {"site": "F", "mean": -1.24, "tensor": [[-1.55, 0, 0], [0, -1.08, 0], [0, 0, -1.08]]}], "infrared_active_frequencies_cm-1": [94, 184, 369], "permittivity_that_each_adds": [2.8, 2.16, 0.88], "other_optical_frequencies_cm-1": [130], "highest_polar_longitudinal_frequency_cm-1": 454}, "structure": {"cell": {"a": 4.517}, "sites": [["Cs", "1a", 0, 0, 0], ["Ca", "1b", 0.5, 0.5, 0.5], ["F", "3c", 0, 0.5, 0.5]], "relaxed_in": "r²SCAN", "starting_structure": "a calculated one from the Materials Project"}, "ground_state": {"method": "r²SCAN", "program": "dft", "energy_above_hull_meV_per_atom": 0, "magnetic_order": "none"}, "notes_on_the_results": {"notes": ["Of the 5.84 that the ions add to the mean permittivity, 2.80 comes from the vibration at 94 cm⁻¹ (kinetic energy 42% Cs, 40% F and 18% Ca), 2.16 from that at 184 cm⁻¹ (63% F and 37% Ca) and 0.88 from that at 369 cm⁻¹ (73% F and 27% Ca). The polar vibrations' mean frequency, weighted by what each adds and taken over inverse squares, is 123 cm⁻¹.", "The lowest optical vibration's kinetic energy is 42% Cs, 40% F and 18% Ca, and the highest one's 73% F and 27% Ca.", "The structure's symmetry forbids piezoelectricity."]}, "run_times": {"this_property": ["r²SCAN DFPT Γ-point phonons, permittivity and Born charges with their ground state (5 atoms, 5×5×5 k-mesh, further k-points of its own for the field's response): 15 s on 4 vCPUs (AMD EPYC)."]}}